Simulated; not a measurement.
{"formula": "Ta3Nb2B6", "space_group": "Cmmm", "property": "Bader charges", "method": {"name": "r²SCAN, with Bader's analysis of the density", "program": "our DFT code", "known_error": "In our tests on over 100 crystals, our DFT code's and VASP's mean charges of an element differed by 0.01 e in the median, and by about 0.3 e at most, in perchlorates, where our DFT code's match a calculation with all the electrons."}, "notes": ["Sites are numbered by element in the order of the structure's list, and are given only where an element's atoms differ by 0.05 e or more.", "A Bader charge is not an oxidation state: in a salt it's usually smaller, and in an alloy it also counts how the atoms share the space.", "Our own script averages the atoms' charges, and gives any maximum of the density on a bond between two like atoms of a non-metal or metalloid to those atoms.", "Electrons between the atoms, as in an electride, count as an atom's unless the density has a maximum there.", "The values leave out spin–orbit coupling."], "values": {"mean_charges_e": {"Ta": 1.27, "Nb": 1.1, "B": -1.0}, "charges_of_unlike_sites_e": {"Ta1": 1.55, "Ta2": 1.13, "B1": -1.07, "B2": -1.05, "B3": -0.89}, "mean_basin_volumes_Å3": {"Ta": 12.5, "Nb": 12.6, "B": 9.2}}, "structure": {"cell": {"a": 3.145, "b": 22.72, "c": 3.295}, "sites": [["Ta", "2a", 0, 0, 0], ["Ta", "4i", 0, 0.3859, 0], ["Nb", "4j", 0, 0.1942, 0.5], ["B", "4i", 0, 0.2728, 0], ["B", "4j", 0, 0.0821, 0.5], ["B", "4j", 0, 0.4605, 0.5]], "relaxed_in": "r²SCAN", "starting_structure": "a calculated one from the Open Quantum Materials Database"}, "ground_state": {"method": "r²SCAN", "program": "our DFT code", "energy_above_hull_meV_per_atom": 16, "magnetic_order": "none"}, "notes_on_the_results": {"notes": ["The remaining notes are on the crystal's structure and ground state.", "Another structure of this formula, one from OQMD in space group Cmmm too but with its atoms arranged differently, lies 6 meV per atom below the crystal."]}, "run_times": {"this_property": ["Our DFT code, r²SCAN single point with Bader charges (11 atoms, 960 k-points): 12 s on 16 vCPUs (AMD EPYC)."]}}